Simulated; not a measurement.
{"formula": "Sr2(VO)3(SeO3)5", "space_group": "Pnma", "property": "relaxed structure and ground state", "method": {"name": "r²SCAN+rVV10", "program": "dft", "in_general": "The crystal is relaxed with density functional theory in a plane-wave PAW code, using r²SCAN+rVV10, with spin. That is r²SCAN, a meta-GGA functional, with the nonlocal rVV10 term for dispersion forces. DFT starts from a learned potential's guess (PET-MAD or PET-OMat) where that lies near the starting structure, and from the starting structure too where the guess goes far. A few collinear magnetic orders are tried wherever a moment survives, and the relaxation keeps the starting symmetry unless such an order lowers it. All this is at 0 K, for perfectly ordered crystals, without zero-point energy, spin–orbit coupling or a Hubbard U."}, "values": {"volume_Å3_per_atom": 14.14, "density_g_per_cm3": 4.24, "formation_energy_eV_per_atom": -1.882, "cohesive_energy_eV_per_atom": 4.86, "band_gap_eV": 1.84, "least_direct_gap_eV": 1.84, "magnetic_order": "antiferromagnetic", "net_spin_moment_μB_per_formula_unit": 0.0, "largest_atomic_spin_moment_μB": 0.7}, "structure": {"cell": {"a": 16.56, "b": 10.617, "c": 9.01}, "sites": [["Sr", "4c", 0.1906, 0.25, 0.1061], ["Sr", "4c", 0.2787, 0.25, 0.6464], ["V", "4c", 0.4757, 0.25, 0.5198], ["V", "8d", 0.1584, 0.5074, 0.4682], ["Se", "4c", 0.0586, 0.25, 0.5978], ["Se", "8d", 0.0463, 0.0183, 0.1824], ["Se", "8d", 0.1825, 0.5219, 0.8225], ["O", "4c", 0.0383, 0.25, 0.7783], ["O", "4c", 0.4292, 0.25, 0.3625], ["O", "8d", 0.0584, 0.1151, 0.0292], ["O", "8d", 0.0843, 0.6039, 0.4538], ["O", "8d", 0.0936, 0.6143, 0.1165], ["O", "8d", 0.1219, 0.0872, 0.2819], ["O", "8d", 0.1293, 0.129, 0.6017], ["O", "8d", 0.2156, 0.5669, 0.6482], ["O", "8d", 0.2401, 0.621, 0.9214], ["O", "8d", 0.2463, 0.1055, 0.8624]], "relaxed_in": "r²SCAN+rVV10", "starting_structure": "a measured one from the Crystallography Open Database", "before_relaxation": {"space_group": "Pnma", "cell": {"a": 16.921, "b": 10.644, "c": 9.059}, "sites": [["Sr", "4c", 0.191, 0.25, 0.1143], ["Sr", "4c", 0.2824, 0.25, 0.6449], ["V", "4c", 0.4794, 0.25, 0.5207], ["V", "8d", 0.1593, 0.5076, 0.4694], ["Se", "4c", 0.0628, 0.25, 0.6036], ["Se", "8d", 0.0471, 0.0187, 0.1825], ["Se", "8d", 0.1854, 0.5195, 0.8214], ["O", "4c", 0.044, 0.25, 0.7813], ["O", "4c", 0.4323, 0.25, 0.368], ["O", "8d", 0.0604, 0.1154, 0.0331], ["O", "8d", 0.0889, 0.6065, 0.4646], ["O", "8d", 0.0898, 0.6157, 0.1191], ["O", "8d", 0.1215, 0.0827, 0.2831], ["O", "8d", 0.1302, 0.1305, 0.6005], ["O", "8d", 0.2172, 0.5653, 0.6505], ["O", "8d", 0.2394, 0.6199, 0.9219], ["O", "8d", 0.2482, 0.1059, 0.8604]]}}, "measured": ["The calculation began from the structure of COD 4317369 (Zhang et al., Inorganic Chemistry, 2010, doi:10.1021/ic1020737)."], "notes_on_the_results": {"notes": ["Relaxed Sr₂(VO)₃(SeO₃)₅: space group Pnma, 112 atoms in the primitive cell, 14.14 Å³ per atom, 4.24 g/cm³", "Neighbours: Sr1 has 8 O at 2.52 to 2.83 Å [distorted SrO₈ cube; 2 more O at 3.36 Å]. Sr2 has 8 O at 2.47 to 2.82 Å [distorted SrO₈ cube]. V1 and V2 have 6 O (1 at 1.60 to 1.61 and 5 at 1.94 to 2.20 Å) [VO₆ octahedron, uneven bonds, angles 70 to 110°]. Se1, Se2 and Se3 have 3 O at 1.66 to 1.75 Å [SeO₃ trigonal pyramid]. O1 has 1 Se at 1.66 Å and 1 V at 2.09 Å (Se–O–V 162°). O2 and O4 have 1 V at 1.60 to 1.61 Å. O3, O5, O6, O7 and O8 have 1 Se at 1.70 to 1.74 Å, 1 V at 1.94 to 2.05 Å (Se–O–V 116 to 135°) and 1 Sr at 2.52 to 2.82 Å. O9 has 1 Se at 1.68 Å, 1 V at 2.20 Å and 1 Sr at 2.47 Å. O10 has 1 Se at 1.75 Å, 1 V at 2.12 Å (Se–O–V 99°) and 2 Sr at 2.54 and 2.83 Å. The shortest Sr–V distance is 3.46 Å.", "Formation energy: −1.882 eV per atom, from fcc Sr (space group Fm-3m, ferromagnetic in r²SCAN+rVV10, unlike the real metal; the moments lower it by about 8 meV per atom), bcc V (space group Im-3m), trigonal Se (space group P3_121) and O₂ molecules.", "Magnetism: antiferromagnetic, with no net moment. Spins are opposed in all of the V2–V2 pairs at 5.15 Å and in all at 5.28 Å. The moments within atomic spheres, whose radii are about 0.4 of each atom's shortest bond and so grow with it, are V1 ±0.70, V2 ±0.69, O2 ±0.11, O4 ±0.11 μB. A doubled cell would be over our limit of 160 atoms, so spins that are one cell apart were parallel in every start.", "This is the lowest state found from 50 collinear starts. On the structure relaxed from parallel spins, rougher runs with fewer k-points give the states these energies in meV per V, by the share of V2–V2 pairs that are opposed: this order (all at 5.15 Å, all at 5.28 Å and all at 5.43 Å), −1.9; all at 5.15 Å, none at 5.28 Å and all at 5.43 Å, −1.8; half at 5.15 Å, half at 5.28 Å and all at 5.43 Å, −1.7; none at 5.15 Å, all at 5.28 Å and all at 5.43 Å, −1.5; parallel, 0. With the full k-points, and relaxed only where that promised a gain, this state lies 1.9 meV per V below parallel spins. Relaxing this order promised next to no gain, so its structure is the one to which the parallel start relaxed. The list leaves out further states, from −1.5 up.", "Band gap (r²SCAN+rVV10): 1.84 eV, direct, at the zone-boundary point k = (0, 0.5, 0). The valence bands are as high at the zone-boundary point k = (0, 0.5, 0.5), to within 0.01 eV. Here k is in the reciprocal axes of the conventional cell."]}, "run_times": {"this_calculation": ["The learned potential PET-OMat, first guess at the structure, which DFT may not use (112 atoms): 34 s on 4 vCPUs (AMD EPYC).", "r²SCAN+rVV10 single point, 55 runs (112 atoms): from 16 s (4 k-points, light settings) to 6.5 min (24 k-points, spin-polarised) on 16 vCPUs, summing to 58 min.", "r²SCAN+rVV10 relaxation (112 atoms, 8 k-points, spin-polarised, 8 steps): 2.3 min on 16 vCPUs (AMD EPYC).", "r²SCAN+rVV10 single point with band energies, 2 runs (112 atoms, 24 k-points, spin-polarised): 13 min (bands at 31 k-points) and 14 min (bands at 40 k-points) on 16 vCPUs (Intel Xeon).", "Together these used 23 vCPU-hours."]}}